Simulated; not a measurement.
{"formula": "Zr2TeSe2", "space_group": "Immm", "property": "electric field gradients and quadrupole couplings", "method": {"name": "r²SCAN+rVV10", "program": "dft", "known_error": "In our tests on 74 crystals, 83 quadrupole couplings of various elements lay typically 10% from the measured ones, and within 25% four times in five, though small ones can be far off."}, "notes": ["The gradients are for atoms at rest. Vzz is the tensor's principal value of largest size. A coupling is the size of eQVzz/h, for the isotope's tabulated quadrupole moment Q (Stone, IAEA, INDC(NDS)-0833, 2021).", "Spin–orbit coupling is left out, which can move the gradients at and beside Te. In our tests it moved some heavy elements' by next to nothing, and Bi's in Bi₂Se₃ by over half."], "caution": "Some of these results are doubtful; see the notes after them.", "structure": {"cell": {"a": 3.855, "b": 5.317, "c": 12.122}, "sites": [["Zr", "4i", 0, 0, 0.1811], ["Te", "2b", 0, 0.5, 0.5], ["Se", "4j", 0.5, 0, 0.3398]], "relaxed_in": "r²SCAN+rVV10", "starting_structure": "a calculated one from the Alexandria database"}, "values": {"sites": {"Zr": {"Vzz_1e21_V_per_m2": -2.2, "asymmetry": 0.65, "Vzz_axis": "along b (towards a neighbouring Se)", "isotope": "91Zr", "quadrupole_coupling_size_MHz": 9.34, "highest_NQR_line_MHz": 2.62}, "Te": {"Vzz_1e21_V_per_m2": -18.1, "asymmetry": 0.17}, "Se": {"Vzz_1e21_V_per_m2": 0.54, "asymmetry": 0.21}}}, "ground_state": {"method": "r²SCAN+rVV10", "program": "dft", "energy_above_hull_meV_per_atom": 99, "magnetic_order": "none"}, "notes_on_the_results": {"notes": ["At Te and Se, a coarser mesh of k-points may change the gradient by up to a quarter, or by 0.04 × 10²¹ V/m² where it is small."]}, "run_times": {"this_property": ["r²SCAN+rVV10 single point with electric field gradients, 2 runs (5 atoms): 7 s (1,536 k-points) and 15 s (3,087 k-points) on 16 vCPUs (AMD EPYC)."]}}